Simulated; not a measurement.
{"formula": "CrTa2Te6", "space_group": "C2/m", "property": "relaxed structure and formation energy", "method": {"name": "r²SCAN+rVV10", "program": "dft", "known_error": "On layered crystals in our tests, it missed measured formation enthalpies by 0.08 eV per atom and volumes by 1.9% on average. Its competing phases and elements may have used any of our builds. Put on one zero, their energies agreed within 0.13 meV per atom in nine of ten, but about one magnetic run in fifty ended in another state."}, "notes": ["A learned potential took the relaxation's first steps, and DFT finished it. No distortion of lower symmetry was looked for, except any that an order of spins or orbitals brings, so the crystal may be unstable against one.", "The values with spin–orbit coupling rest on a further run, with no atom moved and the spins started along c. All the others leave it out.", "The hull is built from a list of measured and predicted phases of these elements, in the same method. Most of those were relaxed by a learned potential and then loosely by DFT, which in a few left the potential's cell as it was.", "In our tests the cohesive energies of 22 transition metals missed by 0.4 eV per atom on average, and a compound carries its elements' errors in proportion.", "The states at the Fermi level are averaged over about 0.1 eV.", "A label such as Ta1 counts that element's sites, in the structure's order.", "The formation energy is relative to antiferromagnetic bcc Cr, bcc Ta and trigonal Te.", "r²SCAN+rVV10 can give a metal moments that are too large, or that the real one lacks, and can choose the wrong order."], "caution": "Some of these results are doubtful; see the notes after them.", "structure": {"cell": {"a": 14.792, "b": 3.736, "c": 18.824, "beta": 109.85}, "sites": [["Cr", "4i", 0.0015, 0, 0.755], ["Ta", "4i", 0.3116, 0, 0.5698], ["Ta", "4i", 0.3375, 0, 0.0879], ["Te", "4i", 0.02, 0, 0.9038], ["Te", "4i", 0.0351, 0, 0.3963], ["Te", "4i", 0.3085, 0, 0.9301], ["Te", "4i", 0.3251, 0, 0.4267], ["Te", "4i", 0.3608, 0, 0.2371], ["Te", "4i", 0.3613, 0, 0.7314]], "relaxed_in": "r²SCAN+rVV10", "before_relaxation": {"source": "a calculated one from the Alexandria database", "space_group": "C2/m", "cell": {"a": 14.947, "b": 3.639, "c": 9.47, "beta": 108.07}, "sites": [["Cr", "2a", 0, 0, 0], ["Ta", "4i", 0.3129, 0, 0.6333], ["Te", "4i", 0.0337, 0, 0.2994], ["Te", "4i", 0.3237, 0, 0.3442], ["Te", "4i", 0.36, 0, 0.9548]]}}, "values": {"formation_energy_eV_per_atom": -0.391, "energy_above_hull_meV_per_atom": 27, "cohesive_energy_eV_per_atom": 4.33, "band_gap_eV": 0.0, "states_at_fermi_level_per_eV_per_atom": 0.35, "unenhanced_sommerfeld_coefficient_mJ_per_K2_per_mol_of_atoms": 0.81, "density_g_per_cm3": 8.01, "volume_Å3_per_atom": 27.18, "magnetic_order": "antiferromagnetic", "kind_of_order_is_decided_in_this_method": false, "net_moment_μB_per_formula_unit": 0.0, "formation_energy_with_spin_orbit_eV_per_atom": -0.391, "band_gap_with_spin_orbit_eV": 0.0, "states_at_fermi_level_with_spin_orbit_per_eV_per_atom": 0.34, "dimensions_of_bonding": 2, "is_polar": false, "nearest_neighbours_Å": {"Cr–Te": 2.71, "Ta–Te": 2.71}, "neighbours": {"Cr": "6 Te (3 at 2.71, 1 at 2.72 and 2 at 2.73 Å) [CrTe₆ octahedron, angles 86 to 98°]", "Ta1": "6 Te (3 at 2.77, 2 at 2.84 and 1 at 2.88 Å) and 2 Ta at 3.23 Å [TaTe₆ octahedron, angles 82 to 109°]", "Ta2": "6 Te at 2.71 to 2.85 Å [TaTe₆ octahedron, angles 84 to 97°]", "Te1 and Te2": "1 Cr at 2.71 to 2.72 Å and 2 Ta at 2.78 to 2.84 Å", "Te3": "3 Ta (2 at 2.79 and 1 at 2.85 Å)", "Te4": "3 Ta at 2.77 Å", "Te5 and Te6": "1 Ta at 2.71 to 2.88 Å and 2 Cr at 2.71 to 2.73 Å"}, "shortest_distances_of_other_pairs_Å": {"Cr–Ta": 3.62, "Cr–Cr": 3.74}, "lowest_mixture_of_other_formulas": [{"formula": "TaTe2", "space_group": "C2/m", "share_of_atoms": 0.6, "formation_energy_eV_per_atom": -0.428, "structure_is_from": "the Materials Project"}, {"formula": "Cr5Te8", "space_group": "C2/m", "share_of_atoms": 0.289, "formation_energy_eV_per_atom": -0.442, "structure_is_from": "the Materials Project"}, {"formula": "TaTe4", "space_group": "P4/ncc", "share_of_atoms": 0.111, "formation_energy_eV_per_atom": -0.297, "structure_is_from": "the Materials Project"}], "energy_above_that_mixture_meV_per_atom": 27}, "notes_on_the_results": {"notes": ["The crystal's relaxation began in space group C2/m with 9 atoms in the primitive cell, and didn't keep that symmetry.", "Through its 6 Te, Cr shares edges with 2 Cr and 4 Ta. Through its 6 Te, each Ta shares edges with 2 Cr and 4 Ta.", "The strongest bonds, judged by their lengths, form layers, and the shortest contact between those is Te–Te at 3.78 Å.", "Another structure of this formula, one built by analogy with a form of CrTa₂Se₆, in space group C2/m too but with its atoms arranged differently, lies 10 meV per atom above the crystal.", "The magnetic order is undecided, since the lowest states are too close to rank with confidence."]}, "run_times": {"relaxation_and_ground_state": ["The learned potential PET-OMat, first guess at the structure, which DFT may not use (9 atoms): 10 s on 4 vCPUs (Intel Xeon).", "r²SCAN+rVV10 single point (9 atoms, 60 k-points, spin-polarised): 16 s on 4 vCPUs (AMD EPYC).", "r²SCAN+rVV10 single point, 16 runs (spin-polarised, light settings): from 9 s (9 atoms, 144 k-points) to 87 s (36 atoms, 40 k-points) on 16 vCPUs, summing to 6.6 min.", "r²SCAN+rVV10 relaxation, 8 runs (spin-polarised): from 47 s (9 atoms, 180 k-points, 11 steps) to 7.3 min (36 atoms, 160 k-points, 6 steps) on 16 vCPUs, summing to 23 min.", "r²SCAN+rVV10 single point with band energies (36 atoms, 160 k-points, bands at 83 k-points, spin-polarised): 5.2 min on 16 vCPUs (Intel Xeon).", "r²SCAN+rVV10 single point with density of states (36 atoms, 48 k-points, 384-point k-mesh for the density of states, spin-polarised): 2.5 min on 16 vCPUs (AMD EPYC).", "r²SCAN+rVV10+SOC single point with density of states (36 atoms, 48 k-points, 384-point k-mesh for the density of states): 6.6 min on 16 vCPUs (AMD EPYC).", "Together these used 12 vCPU-hours."]}}